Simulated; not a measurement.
{"series": "surface segregation, as the cover changes (dopant: In; crystal: Si; face: (001)-2×1)", "what_changes": "the cover", "about": "These values are gathered from the members' own records, and the series may have further members that aren't given here. A pair of members is compared in the methods that have both. The methods disagree on it if two put it in opposite orders, each by more than any stated margin, and it's otherwise too close to tell if one is within that margin. Signs are counted likewise. A percentage is null where the mean size is within the margin. Agreement between methods doesn't show that they're right.", "quantities": [{"quantity": "the segregation energy from a deep layer to the lowest site in the outermost layer of the atoms that it replaces, with any cover left in place, in eV", "methods_and_checks": ["Plane-wave PAW DFT on slabs in the DFT code, with no zero-point terms. The structures were relaxed with r²SCAN+rVV10, and any other method is a single point on those. This sort of step missed our check against measurements. Against 6 measured segregation enthalpies on Si(001) and Ge(001), r²SCAN+rVV10 was off by 0.29 eV on average (53% of their mean size), and too low in 4. On the same structures the error was 0.30 eV (53%) in HSE06-D3(BJ), 0.26 eV (47%) in rev-vdW-DF2, 0.28 eV (51%) in RPBE. Of 9 differences over 0.3 eV between those cases, r²SCAN+rVV10 had the right sign in 8, and was off by 0.39 eV (72%) on average. The references are all one laboratory's, from growth that may not have reached equilibrium, and no compound was checked. RPBE has no dispersion term, so can put a state that dispersion binds, as it does a large adsorbed molecule, far too high. The methods' agreement is therefore also counted without it. "], "members": [{"member": "Br", "note": "The program warned of one of its states in HSE06-D3(BJ).", "r²SCAN+rVV10": -0.72, "HSE06-D3(BJ)": -0.65, "rev-vdW-DF2": -0.72, "RPBE": -0.79}, {"member": "Cl", "note": "The program warned of one of its states in HSE06-D3(BJ).", "r²SCAN+rVV10": -0.53, "HSE06-D3(BJ)": -0.48, "rev-vdW-DF2": -0.53, "RPBE": -0.61}, {"member": "none", "note": "Its own record lists a doubt.", "r²SCAN+rVV10": -1.74, "HSE06-D3(BJ)": -1.8, "rev-vdW-DF2": -1.55, "RPBE": -1.61}], "agreement": {"margin": 0.03, "all methods but RPBE": {"on_each_member's_sign": {"agree": 3, "disagree": 0}, "on_each_pair's_order": {"agree": 3, "disagree": 0}}, "all methods": {"on_each_member's_sign": {"agree": 3, "disagree": 0}, "on_each_pair's_order": {"agree": 3, "disagree": 0}}, "HSE06-D3(BJ) against r²SCAN+rVV10": {"on_each_member's_sign": {"agree": 3, "disagree": 0}, "on_each_pair's_order": {"agree": 3, "disagree": 0}, "mean_difference": 0.02, "mean_absolute_difference_as_percent_of_the_mean_size": 6.0, "mean_absolute_difference_in_changes_between_members_as_percent_of_their_mean_size": 10.7}, "rev-vdW-DF2 against r²SCAN+rVV10": {"on_each_member's_sign": {"agree": 3, "disagree": 0}, "on_each_pair's_order": {"agree": 3, "disagree": 0}, "mean_difference": 0.0633, "mean_absolute_difference_as_percent_of_the_mean_size": 6.4, "mean_absolute_difference_in_changes_between_members_as_percent_of_their_mean_size": 15.7}, "RPBE against r²SCAN+rVV10": {"on_each_member's_sign": {"agree": 3, "disagree": 0}, "on_each_pair's_order": {"agree": 3, "disagree": 0}, "mean_difference": -0.00667, "mean_absolute_difference_as_percent_of_the_mean_size": 9.4, "mean_absolute_difference_in_changes_between_members_as_percent_of_their_mean_size": 17.4}}}, {"quantity": "the segregation energy from a deep layer to the lowest site in the second outermost layer of the atoms that it replaces, with any cover left in place, in eV", "methods_and_checks": ["Plane-wave PAW DFT on slabs in the DFT code, with no zero-point terms. The structures were relaxed with r²SCAN+rVV10, and any other method is a single point on those. This sort of step missed our check against measurements. Against 6 measured segregation enthalpies on Si(001) and Ge(001), r²SCAN+rVV10 was off by 0.29 eV on average (53% of their mean size), and too low in 4. On the same structures the error was 0.30 eV (53%) in HSE06-D3(BJ), 0.26 eV (47%) in rev-vdW-DF2, 0.28 eV (51%) in RPBE. Of 9 differences over 0.3 eV between those cases, r²SCAN+rVV10 had the right sign in 8, and was off by 0.39 eV (72%) on average. The references are all one laboratory's, from growth that may not have reached equilibrium, and no compound was checked. RPBE has no dispersion term, so can put a state that dispersion binds, as it does a large adsorbed molecule, far too high. The methods' agreement is therefore also counted without it. "], "members": [{"member": "Br", "note": "The program warned of one of its states in HSE06-D3(BJ).", "r²SCAN+rVV10": -0.18, "HSE06-D3(BJ)": -0.16, "rev-vdW-DF2": -0.22, "RPBE": -0.22}, {"member": "Cl", "note": "The program warned of one of its states in HSE06-D3(BJ).", "r²SCAN+rVV10": -0.17, "HSE06-D3(BJ)": -0.15, "rev-vdW-DF2": -0.2, "RPBE": -0.19}, {"member": "none", "note": "Its own record lists a doubt.", "r²SCAN+rVV10": -1.02, "HSE06-D3(BJ)": -1.05, "rev-vdW-DF2": -0.9, "RPBE": -0.94}], "agreement": {"margin": 0.03, "all methods but RPBE": {"on_each_member's_sign": {"agree": 3, "disagree": 0}, "on_each_pair's_order": {"agree": 2, "disagree": 0, "too_close_to_tell": 1}}, "all methods": {"on_each_member's_sign": {"agree": 3, "disagree": 0}, "on_each_pair's_order": {"agree": 2, "disagree": 0, "too_close_to_tell": 1}}, "HSE06-D3(BJ) against r²SCAN+rVV10": {"on_each_member's_sign": {"agree": 3, "disagree": 0}, "on_each_pair's_order": {"agree": 2, "disagree": 0, "too_close_to_tell": 1}, "mean_difference": 0.00333, "mean_absolute_difference_as_percent_of_the_mean_size": 5.1, "mean_absolute_difference_in_changes_between_members_as_percent_of_their_mean_size": 5.9}, "rev-vdW-DF2 against r²SCAN+rVV10": {"on_each_member's_sign": {"agree": 3, "disagree": 0}, "on_each_pair's_order": {"agree": 2, "disagree": 0, "too_close_to_tell": 1}, "mean_difference": 0.0167, "mean_absolute_difference_as_percent_of_the_mean_size": 13.9, "mean_absolute_difference_in_changes_between_members_as_percent_of_their_mean_size": 18.8}, "RPBE against r²SCAN+rVV10": {"on_each_member's_sign": {"agree": 3, "disagree": 0}, "on_each_pair's_order": {"agree": 2, "disagree": 0, "too_close_to_tell": 1}, "mean_difference": 0.00667, "mean_absolute_difference_as_percent_of_the_mean_size": 10.2, "mean_absolute_difference_in_changes_between_members_as_percent_of_their_mean_size": 14.1}}}, {"quantity": "the segregation energy from a deep layer to a bare top site, whose covering atom goes to the gas as half a molecule, in eV", "methods_and_checks": ["Plane-wave PAW DFT on slabs in the DFT code, with no zero-point terms. The structures were relaxed with r²SCAN+rVV10, and any other method is a single point on those. This sort of step missed our check against measurements. Against 6 measured segregation enthalpies on Si(001) and Ge(001), r²SCAN+rVV10 was off by 0.29 eV on average (53% of their mean size), and too low in 4. On the same structures the error was 0.30 eV (53%) in HSE06-D3(BJ), 0.26 eV (47%) in rev-vdW-DF2, 0.28 eV (51%) in RPBE. Of 9 differences over 0.3 eV between those cases, r²SCAN+rVV10 had the right sign in 8, and was off by 0.39 eV (72%) on average. The references are all one laboratory's, from growth that may not have reached equilibrium, and no compound was checked. RPBE has no dispersion term, so can put a state that dispersion binds, as it does a large adsorbed molecule, far too high. The methods' agreement is therefore also counted without it. "], "members": [{"member": "Br", "r²SCAN+rVV10": 0.68, "HSE06-D3(BJ)": 0.59, "rev-vdW-DF2": 0.57, "RPBE": 0.14}, {"member": "Cl", "r²SCAN+rVV10": 1.09, "HSE06-D3(BJ)": 0.93, "rev-vdW-DF2": 0.97, "RPBE": 0.65}], "agreement": {"margin": 0.03, "all methods but RPBE": {"on_each_member's_sign": {"agree": 2, "disagree": 0}, "on_each_pair's_order": {"agree": 1, "disagree": 0}}, "all methods": {"on_each_member's_sign": {"agree": 2, "disagree": 0}, "on_each_pair's_order": {"agree": 1, "disagree": 0}}, "HSE06-D3(BJ) against r²SCAN+rVV10": {"on_each_member's_sign": {"agree": 2, "disagree": 0}, "on_each_pair's_order": {"agree": 1, "disagree": 0}, "mean_difference": -0.125, "mean_absolute_difference_as_percent_of_the_mean_size": 14.1, "mean_absolute_difference_in_changes_between_members_as_percent_of_their_mean_size": 17.1}, "rev-vdW-DF2 against r²SCAN+rVV10": {"on_each_member's_sign": {"agree": 2, "disagree": 0}, "on_each_pair's_order": {"agree": 1, "disagree": 0}, "mean_difference": -0.115, "mean_absolute_difference_as_percent_of_the_mean_size": 13.0, "mean_absolute_difference_in_changes_between_members_as_percent_of_their_mean_size": 2.4}, "RPBE against r²SCAN+rVV10": {"on_each_member's_sign": {"agree": 2, "disagree": 0}, "on_each_pair's_order": {"agree": 1, "disagree": 0}, "mean_difference": -0.49, "mean_absolute_difference_as_percent_of_the_mean_size": 55.4, "mean_absolute_difference_in_changes_between_members_as_percent_of_their_mean_size": 24.4}}}]}